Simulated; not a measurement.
{"formula": "TeO3", "space_group": "P6_322", "property": "effective masses", "method": {"name": "r²SCAN without spin–orbit coupling or phonons, as the bare bands' conductivity masses, averaged over each edge's carriers at 300 K", "program": "The DFT code and BoltzTraP2 26.3.1"}, "notes": ["A carrier's mass is the harmonic mean over directions.", "The distance to the next band is the least at one k-point, among the states within 0.1 eV of the edge."], "caution": "Some of these results are doubtful; see the notes after them.", "values": {"electron_mass_mₑ": 0.25, "electron_masses_by_direction_mₑ": {"in the ab plane": 0.25, "along c": 0.23}, "electron_density_of_states_mass_mₑ": 0.24, "effective_density_of_conduction_states_at_300_K_per_cm3": 2.9e+18, "conduction_bottom_at": "Γ", "distance_to_the_next_conduction_band_eV": "over 5", "hole_mass_mₑ": 3.8, "hole_masses_by_direction_mₑ": {"in the ab plane": 3.9, "along c": 3.8}, "hole_density_of_states_mass_mₑ": 7.9, "effective_density_of_valence_states_at_300_K_per_cm3": 5.5e+20, "valence_top_at": "A", "distance_to_the_next_valence_band_eV": 0.0}, "structure": {"cell": {"a": 4.77, "c": 4.45}, "sites": [["Te", "2c", "1/3", "2/3", 0.25], ["O", "6g", 0.3395, 0, 0]], "relaxed_in": "r²SCAN", "starting_structure": "a calculated one from the Open Quantum Materials Database"}, "ground_state": {"method": "r²SCAN", "program": "dft", "energy_above_hull_meV_per_atom": 76, "magnetic_order": "none"}, "notes_on_the_results": {"notes": ["Electrons, whose edge lies at Γ: 0.25 mₑ in the ab plane and 0.23 along c, with a harmonic mean of 0.25. Their density-of-states mass, with all bands and valleys, is 0.24 mₑ. At the edge's own wavevector, the next band lies 6.45 eV higher. Among the states within 0.1 eV of the edge, that vertical distance falls to about 6.19 eV.", "Two bands meet at the valence top, to within 5 meV.", "The gap of these bands, 0.90 eV, is well under HSE06's with spin–orbit coupling, 1.87, so a light band's mass is probably too light.", "The remaining notes are on the crystal's structure and ground state.", "The crystal lies 76 meV per atom above another structure of this formula, a measured one (COD 7035629) in space group R-3c.", "At its size, the gap in r²SCAN is typically 20 to 40% too narrow, by our tests, and can be under half the real one."], "on_the_method": {"known_error": "We have no test on bands as narrow as its holes', whose masses depend strongly on the functional, and whose real carriers often hop as small polarons."}}, "run_times": {"this_property": ["r²SCAN single point with band energies, 5 runs (8 atoms, 7×7×7 k-mesh): from 5 s (bands at 25 k-points) to 13 s (bands at 186 k-points) on 4 vCPUs (AMD EPYC), summing to 47 s.", "r²SCAN single point with band energies, 2 runs (8 atoms, 7×7×7 k-mesh, bands at 320 k-points): 6 to 9 s each on 16 vCPUs (AMD EPYC).", "BoltzTraP2, band interpolation and Boltzmann transport (8 atoms, 6 bands, 509 irreducible k-points): 37 s on 4 vCPUs (Intel Xeon).", "Together these used 9.6 vCPU-minutes."]}}